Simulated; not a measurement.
{"formula": "Ni4BiSb12", "space_group": "Im-3", "property": "relaxed structure and formation energy", "method": {"name": "r²SCAN", "program": "dft", "known_error": "On compounds other than oxides and halides in our tests, it missed measured formation enthalpies by 0.06 eV per atom and volumes by 1.6% on average. Its competing phases and elements may have used any of our builds. Put on one zero, their energies agreed within 0.13 meV per atom in nine of ten, but about one magnetic run in fifty ended in another state."}, "notes": ["A learned potential took the relaxation's first steps, and DFT finished it. No distortion of lower symmetry was looked for, except any that an order of spins or orbitals brings, so the crystal may be unstable against one.", "The values with spin–orbit coupling rest on a further run, with no atom moved. All the others leave it out.", "The hull is built from a list of measured and predicted phases of these elements, in the same method. Most of those were relaxed by a learned potential and then loosely by DFT, which in a few left the potential's cell as it was.", "In our tests the cohesive energies of 22 transition metals missed by 0.4 eV per atom on average, and a compound carries its elements' errors in proportion.", "Without spin–orbit coupling, which lowers free atoms of Tl, Pb, Bi and Po, the cohesive energy is too high.", "The states at the Fermi level are averaged over about 0.1 eV.", "Our list of phases has no other structure of this formula, so none was compared."], "values": {"formation_energy_eV_per_atom": -0.057, "energy_above_hull_meV_per_atom": 81, "cohesive_energy_eV_per_atom": 3.08, "band_gap_eV": 0.0, "states_at_fermi_level_per_eV_per_atom": 0.58, "unenhanced_sommerfeld_coefficient_mJ_per_K2_per_mol_of_atoms": 1.38, "density_g_per_cm3": 7.97, "volume_Å3_per_atom": 23.36, "magnetic_order": "none", "formation_energy_with_spin_orbit_eV_per_atom": -0.062, "band_gap_with_spin_orbit_eV": 0.0, "states_at_fermi_level_with_spin_orbit_per_eV_per_atom": 0.57, "dimensions_of_bonding": 3, "is_polar": false, "nearest_neighbours_Å": {"Ni–Sb": 2.59, "Bi–Sb": 3.42}, "neighbours": {"Ni": "6 Sb at 2.59 Å [octahedron, angles 86 to 94°]", "Bi": "12 Sb at 3.42 Å [distorted icosahedron]", "Sb": "2 Ni at 2.59 Å (127° apart), 2 Sb at 2.91 and 3.07 Å and 1 Bi at 3.42 Å"}, "lowest_mixture_of_other_formulas": [{"formula": "NiSb2", "space_group": "Pnnm", "share_of_atoms": 0.706, "formation_energy_eV_per_atom": -0.193, "structure_is_from": "the Materials Project"}, {"formula": "Sb", "share_of_atoms": 0.176}, {"formula": "BiSb", "space_group": "R3m", "share_of_atoms": 0.118, "formation_energy_eV_per_atom": -0.015, "structure_is_from": "the Materials Project"}], "energy_above_that_mixture_meV_per_atom": 81}, "structure": {"cell": {"a": 9.26}, "sites": [["Ni", "8c", 0.25, 0.25, 0.25], ["Bi", "2a", 0, 0, 0], ["Sb", "24g", 0, 0.1574, 0.3345]], "relaxed_in": "r²SCAN", "before_relaxation": {"source": "a calculated one from the Alexandria database", "space_group": "Im-3", "cell": {"a": 9.317}, "sites": [["Ni", "8c", 0.25, 0.25, 0.25], ["Bi", "2a", 0, 0, 0], ["Sb", "24g", 0, 0.1586, 0.3342]]}}, "notes_on_the_results": {"notes": ["The formation energy is relative to ferromagnetic fcc Ni, rhombohedral Bi and rhombohedral Sb.", "No lower state came from starting with parallel or opposed spins."]}, "run_times": {"relaxation_and_ground_state": ["The learned potential PET-OMat, first guess at the structure, which DFT may not use (17 atoms): 7 s on 4 vCPUs (AMD EPYC).", "r²SCAN single point, 6 runs (17 atoms): from 7 s (108 k-points, light settings) to 24 s (3×3×3 k-mesh, spin-polarised) on 4 vCPUs, summing to 87 s.", "r²SCAN single point, 3 runs (spin-polarised, light settings): from 14 s (17 atoms, 5×5×5 k-mesh) to 31 s (34 atoms, 54 k-points) on 16 vCPUs, summing to 69 s.", "r²SCAN relaxation, 2 runs (17 atoms): 5 s (6×6×6 k-mesh, 3 steps) and 8 s (5×5×5 k-mesh, 5 steps) on 16 vCPUs (AMD EPYC).", "r²SCAN single point with band energies (17 atoms, 5×5×5 k-mesh, bands at 35 k-points): 14 s on 16 vCPUs (AMD EPYC).", "r²SCAN single point with density of states (17 atoms, 4×4×4 k-mesh, 8×8×8 k-mesh for the density of states): 18 s on 16 vCPUs (Intel Xeon).", "r²SCAN+SOC single point with density of states (17 atoms, 4×4×4 k-mesh, 8×8×8 k-mesh for the density of states): 75 s on 16 vCPUs (Intel Xeon).", "Together these used 57 vCPU-minutes."]}}